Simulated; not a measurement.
{"material": "amorphous SiO₂/largely crystalline HfO₂ with an oxide layer of 75% Dy and 25% Sr", "family": "dipole layers between amorphous silica and largely crystalline hafnia", "design": {"dopant": "Dy", "codopant": "Sr", "share": 25}, "added_cations_1e14_per_cm2": {"Dy": 5.44, "Sr": 1.81}, "method": "Learned potentials made this structure. NEP89 quenched the two films, and PET-MAD relaxed them, and then, with every mass set to 25 u, melted the middle of the stack at 5000 K, held it at 3200 K for 4.5 ps, cooled it to 1400 K in 9 ps and then to 100 K, and relaxed it. r²SCAN in our DFT code at 500 eV (PAW, Γ point, dipole correction) then relaxed it for up to 12 steps, towards 0.12 eV/Å. Atoms tagged 0 stayed where the potentials put them, and those tagged 2 moved as one body. The undoped stacks' and crystalline oxides' values were calculated beforehand in our DFT code, with the same PAW files. A threshold shift is the vacuum step of a blank, which is the same stack with a layer of HfO₂, less this stack's. The learned potential is poor for open 4f shells, so it melted Y in place of Dy, and only the DFT relaxation tells the two apart. There Dy is trivalent, with its 4f electrons held in the core, so their levels are left out of the gap.", "check_against_measurements": "This method missed its check: for six elements, differences between mean shifts were 0.32 V off, where 0.25 was allowed and predicting no change gives 0.44. That supports a large change's direction, and not its size. The other quantities are unchecked. Measured with Dy alone, in other stacks: about −0.25 V from a 1 nm cap, of which an unknown share reached the interface (Van Elshocht et al., Journal of Vacuum Science and Technology B 27, 209, 2009). Measured with Sr alone, in other stacks: the most negative of five caps of unknown dose (Kirsch et al., Applied Physics Letters, 2008), whose shifts were 0.25 to 0.6 V in size (Sivasubramani et al., VLSI Symposium 2007).", "limits": "There is no silicon channel, gate metal or fixed charge, and the layer was put at the interface by hand. The potentials have no explicit long-range electrostatics. PET-MAD's energies favour large dipoles more than r²SCAN's do, so it probably exaggerates differences between layers. The slab's free faces can set its gap. The melt's height is fixed by an assumed volume for each oxide, which the added thickness mostly repeats.", "note": "This is one small glass. Its step scatters from glass to glass by 0.6 to 1.2 V, depending on the layer, so only the mean of many is a prediction. A state's shares are as our DFT code divides it among the atoms, and another division would give other shares.", "caution": "Some of these results are doubtful; see the notes after them.", "zero_of_the_shifts": "The blank only adds HfO₂ to HfO₂, which should shift nothing, yet its vacuum step lies 0.26 ± 0.05 V from that of the stack with no layer, for an unknown cause. So the zero of these shifts is unsure by about that much, and those from the blank were mostly more negative than the measured ones.", "threshold_shift_of_all_cells_V": {"mean": -0.654, "standard_error": 0.077, "cells": 128, "mean_from_the_stack_with_no_layer": -0.39}, "r2SCAN": {"vacuum_step_hafnia_less_silica_eV": 0.123, "slab_gap_eV": 3.709, "highest_filled_state_shares": {"Si": 0.01, "O": 0.95, "Hf": 0.01, "Dy": 0.02, "Sr": 0.01}, "lowest_empty_state_shares": {"Si": 0.37, "O": 0.63, "Hf": 0.0, "Dy": 0.0, "Sr": 0.0}, "threshold_shift_V": -0.745, "largest_force_left_eV_per_angstrom": 0.066, "dopants": {"Dy": {"effective_coordination_number": 5.58, "oxygen_bond_angstrom": 2.299, "share_of_its_oxygens_on_Si": 0.58, "share_of_its_oxygens_on_Hf": 0.46}, "Sr": {"effective_coordination_number": 5.38, "oxygen_bond_angstrom": 2.496, "share_of_its_oxygens_on_Si": 0.64, "share_of_its_oxygens_on_Hf": 0.55}}, "Si_O_Si_bridges": 39, "oxygens_on_one_Si": 17, "O_O_bonds": 0}, "structure_from_the_learned_potentials": {"cell_angstrom": [10.5, 10.5, 30.0], "elements": "Si O O Si Si O O O O Si O O O Si O Si O Si O O O O Si O Si Si Si Si O O Si O O O Si Si Si Si O O O O Si O O O Si O O O O O O O O Si O O O O O O O O O Si O Si O Si O Si O O O Hf O O Hf O Hf Hf Hf O O Hf Hf O Hf O O O Hf O Hf O O O O O Hf Hf O O Hf O Hf O O O O O O Hf Hf O O Hf O O O O O Hf O Hf O O O Hf O Hf O O O Hf Hf O O Hf O O O O Dy O Dy O Dy O O Dy O O Sr O Dy O O O Sr O Dy", "tags": "0111101011101010110111000111001100110100100001010011111111011110001000012122112121212112222112111121222122111121111221221211222222122112121121211111111111111111111", "positions_angstrom": [[6.169, 8.598, 8.812], [0.018, 10.057, 12.424], [9.537, 2.951, 10.216], [0.14, 9.841, 10.878], [5.526, 4.878, 15.92], [3.147, 6.063, 7.053], [1.063, 6.565, 11.692], [7.966, 6.501, 6.31], [5.465, 8.352, 10.242], [7.631, 7.31, 12.734], [9.272, 2.74, 16.234], [3.481, 0.656, 8.473], [7.175, 3.41, 11.133], [1.668, 5.991, 7.743], [6.056, 7.757, 12.642], [1.436, 3.488, 6.444], [4.496, 9.918, 12.211], [4.421, 0.858, 12.968], [7.749, 8.847, 9.004], [0.563, 4.99, 13.914], [5.297, 1.397, 10.423], [1.689, 9.101, 10.626], [9.06, 3.06, 6.79], [9.16, 4.525, 7.434], [2.323, 1.757, 8.66], [8.759, 3.373, 11.591], [5.785, 2.635, 11.407], [1.22, 7.536, 10.42], [2.502, 4.258, 5.431], [5.231, 5.897, 5.653], [8.641, 7.734, 9.774], [7.734, 6.009, 13.644], [0.892, 1.212, 9.182], [1.892, 6.64, 9.223], [5.822, 9.073, 11.708], [0.064, 1.718, 16.21], [6.396, 6.218, 6.797], [5.395, 10.136, 15.448], [6.425, 4.864, 7.734], [9.197, 1.808, 7.823], [5.281, 3.873, 17.199], [5.918, 7.503, 7.653], [6.14, 3.351, 7.157], [2.119, 2.193, 7.108], [5.834, 2.175, 8.227], [2.789, 2.785, 9.808], [3.899, 4.96, 6.08], [1.85, 4.053, 11.852], [10.445, 3.09, 5.849], [4.702, 3.563, 6.408], [5.181, 8.546, 15.365], [3.123, 1.721, 12.37], [8.092, 7.118, 11.136], [8.853, 2.518, 12.935], [5.927, 6.323, 16.567], [3.042, 3.066, 11.393], [4.544, 3.705, 11.426], [9.527, 0.302, 10.131], [7.493, 2.953, 6.275], [9.625, 4.755, 11.831], [9.184, 8.648, 16.722], [10.144, 8.298, 10.221], [10.217, 0.594, 15.066], [9.209, 6.753, 8.641], [0.376, 6.528, 6.822], [5.028, 0.92, 8.891], [8.415, 8.41, 13.653], [9.854, 1.72, 9.305], [5.696, 10.062, 8.391], [9.309, 6.097, 7.192], [1.32, 4.409, 7.804], [0.661, 5.077, 12.327], [7.3, 10.089, 22.751], [6.715, 4.083, 15.162], [2.046, 2.354, 24.517], [5.55, 3.725, 23.042], [7.454, 3.396, 18.882], [7.153, 8.642, 18.775], [3.802, 6.309, 24.144], [2.018, 8.733, 20.932], [2.05, 3.724, 23.044], [5.562, 10.037, 18.964], [9.049, 8.975, 23.044], [3.775, 0.562, 18.915], [5.553, 5.163, 24.568], [7.358, 1.986, 20.375], [0.262, 7.496, 20.399], [7.299, 7.563, 22.56], [0.302, 6.31, 24.144], [0.297, 7.562, 22.56], [9.05, 7.605, 24.518], [5.51, 8.481, 20.836], [2.035, 10.173, 18.355], [5.552, 10.414, 24.567], [2.188, 4.706, 19.232], [2.524, 9.56, 16.609], [8.989, 3.5, 20.964], [0.3, 3.757, 19.081], [2.047, 7.604, 24.52], [1.581, 7.303, 15.568], [2.049, 8.974, 23.046], [7.302, 6.31, 24.144], [3.795, 7.562, 22.561], [9.065, 8.776, 20.742], [0.3, 1.061, 24.142], [0.3, 10.088, 22.754], [0.29, 2.246, 20.464], [7.06, 5.858, 19.376], [2.07, 3.428, 20.992], [9.219, 6.044, 16.083], [0.296, 2.312, 22.558], [4.17, 5.848, 19.507], [0.597, 8.703, 18.693], [7.407, 7.534, 20.428], [5.553, 4.459, 19.083], [9.05, 10.413, 24.568], [3.794, 2.312, 22.558], [8.951, 4.84, 19.427], [0.302, 4.839, 22.755], [2.051, 10.412, 24.568], [1.88, 6.248, 20.473], [5.547, 2.355, 24.513], [2.124, 5.62, 17.46], [3.609, 7.549, 20.435], [2.053, 5.162, 24.569], [3.8, 1.061, 24.142], [9.047, 2.355, 24.514], [3.8, 4.838, 22.754], [5.548, 7.604, 24.516], [9.05, 3.726, 23.042], [5.579, 0.871, 20.592], [7.301, 1.061, 24.141], [3.799, 10.088, 22.754], [9.083, 6.235, 20.875], [7.237, 0.744, 18.704], [5.55, 8.976, 23.043], [3.683, 1.916, 20.43], [7.296, 2.314, 22.557], [5.607, 3.437, 20.849], [0.073, 7.24, 16.907], [9.051, 5.164, 24.568], [10.194, 6.326, 18.703], [7.301, 4.841, 22.752], [1.776, 0.985, 20.188], [8.501, 0.175, 13.44], [0.324, 0.846, 17.672], [9.056, 9.944, 18.613], [4.082, 5.164, 15.207], [3.644, 7.494, 16.587], [5.731, 1.836, 12.833], [4.232, 0.476, 14.541], [8.828, 4.374, 14.657], [3.812, 8.505, 18.673], [9.207, 1.033, 20.29], [6.932, 2.094, 16.66], [7.126, 9.993, 11.774], [7.532, 7.597, 15.652], [3.666, 3.326, 19.034], [1.402, 2.597, 15.912], [5.375, 0.079, 16.994], [1.586, 9.736, 14.422], [6.88, 0.066, 14.939], [2.039, 4.613, 15.525]]}, "structure_after_r2SCAN": {"cell_angstrom": [10.5, 10.5, 30.0], "elements": "Si O O Si Si O O O O Si O O O Si O Si O Si O O O O Si O Si Si Si Si O O Si O O O Si Si Si Si O O O O Si O O O Si O O O O O O O O Si O O O O O O O O O Si O Si O Si O Si O O O Hf O O Hf O Hf Hf Hf O O Hf Hf O Hf O O O Hf O Hf O O O O O Hf Hf O O Hf O Hf O O O O O O Hf Hf O O Hf O O O O O Hf O Hf O O O Hf O Hf O O O Hf Hf O O Hf O O O O Dy O Dy O Dy O O Dy O O Sr O Dy O O O Sr O Dy", "tags": "0111101011101010110111000111001100110100100001010011111111011110001000012122112121212112222112111121222122111121111221221211222222122112121121211111111111111111111", "positions_angstrom": [[6.169, 8.598, 8.812], [-0.078, 10.067, 12.404], [9.444, 2.918, 10.21], [0.091, 9.831, 10.87], [5.292, 4.883, 15.911], [3.147, 6.063, 7.053], [1.002, 6.557, 11.679], [7.966, 6.501, 6.31], [5.447, 8.346, 10.225], [7.575, 7.31, 12.717], [8.951, 2.594, 16.168], [3.481, 0.656, 8.473], [7.077, 3.435, 11.128], [1.668, 5.991, 7.743], [6.012, 7.795, 12.63], [1.436, 3.488, 6.444], [4.442, 9.932, 12.136], [4.3, 0.848, 12.926], [7.749, 8.847, 9.004], [0.377, 4.976, 13.866], [5.247, 1.434, 10.413], [1.646, 9.101, 10.627], [9.06, 3.06, 6.79], [9.16, 4.525, 7.434], [2.323, 1.757, 8.66], [8.666, 3.388, 11.566], [5.69, 2.661, 11.423], [1.192, 7.532, 10.418], [2.502, 4.258, 5.431], [5.231, 5.897, 5.653], [8.614, 7.718, 9.775], [7.633, 6.007, 13.627], [0.892, 1.212, 9.182], [1.892, 6.64, 9.223], [5.785, 9.098, 11.681], [-0.185, 1.669, 16.18], [6.396, 6.218, 6.797], [5.195, 10.058, 15.391], [6.425, 4.864, 7.734], [9.197, 1.808, 7.823], [4.987, 3.851, 17.152], [5.918, 7.503, 7.653], [6.14, 3.351, 7.157], [2.119, 2.193, 7.108], [5.834, 2.175, 8.227], [2.761, 2.83, 9.77], [3.899, 4.96, 6.08], [1.729, 4.039, 11.817], [10.445, 3.09, 5.849], [4.702, 3.563, 6.408], [4.944, 8.478, 15.281], [3.021, 1.714, 12.297], [8.034, 7.102, 11.119], [8.75, 2.547, 12.918], [5.728, 6.302, 16.588], [2.954, 3.087, 11.37], [4.45, 3.732, 11.442], [9.514, 0.277, 10.073], [7.493, 2.953, 6.275], [9.53, 4.781, 11.724], [8.936, 8.564, 16.712], [10.108, 8.28, 10.233], [10.082, 0.542, 15.013], [9.209, 6.753, 8.641], [0.376, 6.528, 6.822], [5.028, 0.92, 8.891], [8.364, 8.405, 13.628], [9.854, 1.72, 9.305], [5.696, 10.062, 8.391], [9.309, 6.097, 7.192], [1.32, 4.409, 7.804], [0.541, 5.071, 12.291], [6.972, 10.024, 22.728], [6.492, 4.106, 15.147], [1.718, 2.288, 24.494], [5.222, 3.66, 23.019], [7.133, 3.36, 18.857], [6.86, 8.6, 18.757], [3.474, 6.243, 24.122], [1.704, 8.688, 20.9], [1.721, 3.658, 23.021], [5.257, 9.992, 18.948], [8.721, 8.91, 23.021], [3.495, 0.563, 18.847], [5.224, 5.098, 24.545], [7.048, 1.94, 20.346], [-0.052, 7.45, 20.386], [6.97, 7.498, 22.537], [-0.026, 6.245, 24.122], [-0.031, 7.497, 22.537], [8.721, 7.54, 24.495], [5.193, 8.436, 20.811], [1.761, 10.133, 18.335], [5.223, 10.348, 24.544], [1.861, 4.665, 19.23], [2.28, 9.516, 16.59], [8.662, 3.44, 20.943], [-0.028, 3.726, 19.076], [1.718, 7.538, 24.497], [1.375, 7.228, 15.549], [1.721, 8.909, 23.023], [6.973, 6.245, 24.121], [3.466, 7.497, 22.538], [8.758, 8.733, 20.702], [-0.028, 0.996, 24.119], [-0.029, 10.023, 22.731], [-0.025, 2.196, 20.44], [6.72, 5.808, 19.414], [1.754, 3.378, 20.962], [9.039, 5.967, 16.07], [-0.032, 2.246, 22.535], [3.848, 5.816, 19.458], [0.327, 8.643, 18.66], [7.089, 7.493, 20.414], [5.231, 4.419, 19.054], [8.721, 10.348, 24.545], [3.465, 2.246, 22.536], [8.623, 4.803, 19.437], [-0.027, 4.774, 22.732], [1.722, 10.347, 24.545], [1.567, 6.202, 20.468], [5.219, 2.29, 24.49], [1.75, 5.631, 17.476], [3.292, 7.501, 20.419], [1.724, 5.097, 24.546], [3.472, 0.996, 24.12], [8.719, 2.29, 24.491], [3.472, 4.773, 22.731], [5.219, 7.539, 24.493], [8.722, 3.66, 23.019], [5.269, 0.818, 20.569], [6.972, 0.996, 24.118], [3.471, 10.022, 22.731], [8.765, 6.188, 20.881], [6.929, 0.704, 18.677], [5.221, 8.91, 23.02], [3.383, 1.887, 20.393], [6.967, 2.249, 22.534], [5.265, 3.381, 20.812], [-0.134, 7.179, 16.931], [8.723, 5.098, 24.545], [9.856, 6.299, 18.707], [6.972, 4.775, 22.729], [1.472, 0.947, 20.133], [8.398, 0.172, 13.466], [0.059, 0.795, 17.626], [8.751, 9.881, 18.606], [3.848, 5.218, 15.216], [3.427, 7.487, 16.578], [5.603, 1.847, 12.838], [4.053, 0.429, 14.477], [8.631, 4.303, 14.678], [3.519, 8.482, 18.662], [8.9, 0.986, 20.247], [6.624, 2.055, 16.637], [7.08, 10.025, 11.721], [7.354, 7.517, 15.609], [3.346, 3.3, 18.994], [1.075, 2.669, 15.925], [5.126, -0.019, 16.938], [1.378, 9.579, 14.405], [6.679, 0.0, 14.884], [1.8, 4.659, 15.524]]}, "notes_on_the_results": {"known_limit": "Where our DFT code holds a lanthanide's 4f shell in the core, it uses pslibrary's PAW files with an added f projector. That projector was set by agreement with VASP, so a repeat in VASP isn't wholly independent. "}, "run_times": ["melt and quench of 2 cells with the learned potential PET-MAD, 64 runs (163 atoms): 3,008 to 5,317 s each on 4 vCPUs (AMD EPYC, Intel Xeon).", "r²SCAN relaxation in our DFT code, 128 runs (163 atoms): 132 to 800 s each on 16 vCPUs (AMD EPYC, Intel Xeon).", "HSE06 single point in our DFT code, 4 runs (163 atoms): 485 to 1,202 s each on 16 vCPUs (AMD EPYC, Intel Xeon)."]}